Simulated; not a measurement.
{"formula": "Ca2IrGe2", "space_group": "P4/mbm", "property": "plasma frequency and Fermi velocity", "method": {"name": "r²SCAN", "program": "The DFT code and BoltzTraP2 26.3.1", "known_error": "In our tests on 28 metals, its plasma frequencies missed the measured ones by 13% in the median and were mostly too high, most of all in the magnets Fe and FeSn, at 1.7 and 2.6 times the measured."}, "notes": ["BoltzTraP2 interpolated the bands from 110 irreducible k-points. The sums over the Fermi surface are at 300 K, without spin–orbit coupling. The plasma frequency is Drude's, unscreened. All electrons are taken to have one mean free path λ, which isn't calculated. Correlations that make electrons heavier are left out."], "caution": "The crystal's structure or ground state is in some doubt; see the notes after the results.", "structure": {"cell": {"a": 6.649, "c": 4.587}, "sites": [["Ca", "4g", 0.1773, 0.6773, 0], ["Ir", "2b", 0, 0, 0.5], ["Ge", "4h", 0.3645, 0.8645, 0.5]], "relaxed_in": "r²SCAN", "starting_structure": "a calculated one from the Alexandria database"}, "values": {"plasma_frequency_eV": 2.92, "rms_fermi_velocity_1e5_m_per_s": 4.58, "resistivity_times_mean_free_path_1e-16_ohm_m2": 27.1, "lowest_plasma_frequency_eV": 2.41, "highest_plasma_frequency_eV": 3.14, "resistivity_times_mean_free_path_along_best_axis_1e-16_ohm_m2": 23.9, "resistivity_times_mean_free_path_along_worst_axis_1e-16_ohm_m2": 37.2}, "ground_state": {"method": "r²SCAN", "program": "dft", "energy_above_hull_meV_per_atom": 55, "magnetic_order": "none"}, "notes_on_the_results": {"notes": ["The plasma frequency is 3.14 eV in the ab plane and 2.41 along c, with a root mean square of 2.92. On their own k-mesh, these sums have 0.31 states per eV and atom at the Fermi level.", "The resistivity times λ is 23.9 × 10⁻¹⁶ Ω m² in the ab plane and 37.2 along c, with a harmonic mean of 27.1.", "The remaining notes are on the crystal's structure and ground state.", "The crystal lies 55 meV per atom above another structure of this formula, one from OQMD in space group C2/m."]}, "run_times": {"this_property": ["r²SCAN single point with band energies (10 atoms, 216 k-points, bands at 48 k-points): 30 s on 4 vCPUs (Intel Xeon).", "r²SCAN single point with band energies, 2 runs (10 atoms, 216 k-points): 28 s (bands at 110 k-points) and 35 s (bands at 320 k-points) on 16 vCPUs (Intel Xeon).", "BoltzTraP2, band interpolation and Boltzmann transport, 2 runs (10 atoms, 6 bands): 2 s (110 irreducible k-points) and 3 s (48 irreducible k-points) on 4 vCPUs (Intel Xeon).", "Together these used 19 vCPU-minutes."]}}